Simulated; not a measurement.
{"formula": "Ca6Au2N", "space_group": "P2_1/c", "property": "Mössbauer parameters", "of": {"nucleus": "197Au"}, "method": {"name": "r²SCAN", "program": "dft", "known_error": "Those of linear gold(I) were 11 to 38% too small, and those of square-planar gold(III) up to 1.9 mm/s off, most of all where the measured one is near zero."}, "notes": ["Spin–orbit coupling is left out, which can move the gradients at and beside Au. In our tests it moved some heavy elements' by next to nothing, and Bi's in Bi₂Se₃ by over half.", "The line was fitted to shifts from −1.47 to +2.45 mm/s, so one outside that range may be further off."], "structure": {"cell": {"a": 6.834, "b": 7.475, "c": 11.664, "beta": 124.29}, "sites": [["Ca", "4e", 0.1279, 0.0295, 0.2366], ["Ca", "4e", 0.2118, 0.7134, 0.0544], ["Ca", "4e", 0.3462, 0.1647, 0.0513], ["Au", "4e", 0.2839, 0.0941, 0.7512], ["N", "2a", 0, 0, 0]], "relaxed_in": "r²SCAN", "starting_structure": "a calculated one from the Alexandria database"}, "values": {"sites": {"Au": {"isomer_shift_mm_per_s": null, "quadrupole_splitting_mm_per_s": 1.42, "Vzz_1e21_V_per_m2": 13.2, "asymmetry": 0.24, "Vzz_axis": "at 18° to its shortest bond (to Ca)"}}}, "ground_state": {"method": "r²SCAN", "program": "dft", "energy_above_hull_meV_per_atom": 0, "magnetic_order": "none"}, "notes_on_the_results": {"notes": ["The parameters are for atoms at rest. Velocities are for the γ ray of 77.3 keV. The splitting has the sign of eQVzz, for the ground level's tabulated quadrupole moment Q of +547 mb (Stone, IAEA, INDC(NDS)-0833, 2021).", "At Au the isomer shift comes out as +7.05 mm/s.", "At Au, a coarser mesh of k-points changes the quadrupole splitting by 0.07 mm/s.", "By Löwdin's projections in the DFT code, Au's d orbitals hold 9.69 electrons, and dxy + dx²−y² − (dxz + dyz)/2 − dz² is +0.01, with z along the axis of Vzz. These counts move charge from anions to cations, so they compare only between sites with like neighbours, and to about 0.03 electron. A positive imbalance makes Vzz more positive, but uneven p orbitals, which aren't counted, often outweigh it.", "The isomer shift is against a source in Pt, from the density at the nucleus by a straight line that is fitted to the measured shifts of 12 sites. It misses those by nearly a fifth of their range, so the shift isn't given as a value."]}, "run_times": {"this_property": ["r²SCAN single point with electric field gradients (18 atoms, 420 k-points): 2.0 min on 16 vCPUs (Intel Xeon).", "r²SCAN single point with electric field gradients on a coarser k-mesh as a check (18 atoms, 200 k-points): 72 s on 4 vCPUs (Intel Xeon).", "r²SCAN single point (18 atoms, 200 k-points): 31 s on 16 vCPUs (AMD EPYC).", "Together these used 45 vCPU-minutes."]}}